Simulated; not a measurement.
{"film": "amorphous In–Ga–Zn oxide (In:Ga:Zn = 1:1:4)", "defect": "one added H", "method": "Plane-wave PAW DFT in VASP 6.6.1, with the potentials In_d, Ga_d_GW, Zn, O and H, at 450 eV, in a periodic amorphous cell of about 72 metal atoms, made self-consistent at the one k-point (¼, ¼, ¼). Each run begins with a rough one in PBEsol, which in a charged cell gives a BRMIX warning, as it starts from neutral atoms. Every run is a single point at a structure that r²SCAN relaxed in our DFT code, in a cell that a learned potential had quenched. A defect's structure is a minimum from a search about one site. It needn't be the lowest there, nor its charge the stable one. The cell has one defect for about 100 O, and a uniform background cancels any charge. Its O are matched to the perfect film's by the least movement, which also names any vacant site, and a distance from the defect is from the nearest of that site and its H. r²SCAN and LAK are meta-GGAs, and HSE06 is a screened hybrid. A quadrupole coupling, as NMR sees it, is C_Q = eQV_zz/h, where V_zz is the largest principal value in size of the electric field gradient at the nucleus, with the atoms at rest and no spin. η is that tensor's asymmetry, from 0 to 1, and near 1 the sign of C_Q means little. Q is 2.85783 for ²H, −25.58 for ¹⁷O, 772 for ¹¹⁵In, 107 for ⁷¹Ga and 122 for ⁶⁷Zn, in mb (Pyykkö, Mol. Phys. 116, 1328, 2018), the last good to 8%. The cores are frozen, so their polarisation is left out. The atoms described are any H, any hydroxyl's O, the nearest metal to any H on metal and, where electrons are trapped, the nearby metal or pair of metals whose spheres gain most s electrons in r²SCAN. Beside an H, those must also match the metals that hold the electrons in our DFT code. If that leaves no O or no metal, the most changed one is added, which is that within 4 Å whose 1s level the defect moves most, up or down. In, Ga and Zn count as bonded to O within 2.65, 2.35 and 2.5 Å, and to H within 2.45, 2.2 and 2.25, and H to O within 1.3.", "film's_making": "The film is modelled by 6 cubic, periodic and stoichiometric cells of 156 atoms, with no surface and no hydrogen of their own. A learned potential cooled each from a melt, at 10 K/ps from 1,900 to 700 K, at no pressure. 2 more of this film's cells were dropped for beginning to crystallise. r²SCAN relaxed the cells to zero pressure, though a cube keeps a shear stress of about 1 GPa, and aged them: it put a vacancy (neutral, and +2) or a proton at each O, or a hydride beside each metal atom, relaxed, undid that and relaxed again, and kept any form that was over 0.04 eV lower with no O–O or metal–metal bond. A wider search can still find lower ones. A sputtered or ALD film isn't made so, and its structure may differ.", "known_errors": "Against PySCF's r²SCAN with all electrons in 11 small molecules, the gradients at In, Ga and Zn were on average 10 to 12% too small with the usual potentials, and 2 to 4% with semicore ones, which free the next s and p shells. With either they were about 4% too small at O, and 3% too large at H. In four cells of amorphous InGaZnO₄, semicore potentials raised In's by 10%, Ga's by 9% and Zn's by 4%. No value here is corrected for that. In five defects' cells with the usual potentials, a cutoff of 600 eV or four k-points moved an element's in r²SCAN by under 1% on average. No larger cell was tried, and no second code has repeated a film.", "lab_check": "Against seven measured couplings of Zn, Ga and O in crystalline oxides and hydroxides, r²SCAN's median miss was 20%, which misses our bar of 15%, LAK's 20% and HSE06's 18%. r²SCAN's were 20 to 26% too small at three Ga, 43% at the one Zn, and up to 17% too large at three O. With semicore potentials, which we tried afterwards, its median miss was 18%. We found none at In or H, or in a film.", "series": "Quadrupole couplings: added H atoms in amorphous In–Ga–Zn oxide (In:Ga:Zn = 1:1:4)", "cell": {"name": "cell 4, site 130", "atoms_with_no_defect": "In12 Ga12 Zn48 O84", "side_Å": 12.52, "film's_density_g/cm³": 5.7}, "charge": "−1", "hydrogen_is": "H on metal", "atoms_within_4_Å_of_the_defect_or_described_below,_by_their_numbers_in_this_cell,_xyz_in_Å": "H 156: 0.00 0.00 0.00; Zn 37: -0.67 1.39 -0.43; Zn 29: 1.27 0.13 1.17; O 116: -0.20 -0.13 2.61; O 142: 2.30 -1.40 0.41; O 84: -2.15 0.72 -1.65; O 88: 0.04 -1.35 -2.46; Zn 27: -1.53 -2.43 -0.05; O 113: 2.53 1.41 0.24; O 130: -2.31 1.43 1.11; O 127: 0.06 3.10 -0.58; Ga 23: -3.16 0.38 -0.19; O 126: -2.84 -1.29 0.73; In 2: -2.45 -0.24 2.55; O 96: -0.10 -3.57 -0.57; In 9: 3.68 -0.09 -0.82; In 4: -2.01 -0.87 -3.07; Ga 18: 1.29 -0.56 -3.54; Ga 17: 2.02 -2.96 1.31; O 72: 2.67 0.50 2.76; Ga 22: 0.65 -3.11 -2.22; O 92: 0.58 -2.92 2.50; O 97: -2.43 -2.52 -1.86; Zn 53: -0.41 1.58 3.63; Ga 19: -0.15 -1.70 3.61", "about_this_form": ["This form came from a search for H on metal, which usually isn't the lowest at this charge: in r²SCAN a hydroxyl beside a metal–metal bond is often lower.", "The film doesn't go back once this defect is undone, so its changes include a lasting rearrangement."], "nuclei": [{"nucleus": "²H of atom 156", "is": "an H on metal", "neighbours_(and_how_many_O_each_metal_has)": "Zn at 1.60 Å (3 O), Zn at 1.73 Å (4 O); nearest O at 2.62 and 2.72 Å", "C_Q_MHz": {"r²SCAN": 0.061, "LAK": 0.063, "HSE06": 0.062}, "η": {"r²SCAN": 0.54, "LAK": 0.54, "HSE06": 0.56}}, {"nucleus": "¹⁷O of atom 92", "is": "the most changed O within 4 Å", "neighbours_(and_how_many_O_each_metal_has)": "Ga at 1.81 Å (4 O), Ga at 1.87 Å (4 O), Zn at 1.99 Å (4 O)", "from_the_defect_Å": 3.89, "in_the_perfect_film": "Ga at 1.87 Å (4 O), Ga at 1.96 Å (4 O), Zn at 2.07 Å (4 O), Zn at 2.08 Å (4 O)", "moved_from_there_Å": 0.33, "in_the_perfect_film_in_r²SCAN": {"C_Q_MHz": -2.58, "η": 0.61}, "C_Q_MHz": {"r²SCAN": -4.68, "LAK": -4.42, "HSE06": -4.89}, "η": {"r²SCAN": 0.94, "LAK": 0.89, "HSE06": 0.93}}, {"nucleus": "⁶⁷Zn of atom 37", "is": "the nearest metal to an H on metal", "neighbours": "O at 1.87, 2.03 and 2.24 Å; H at 1.60 Å; nearest metal Ga at 2.69 Å", "from_the_defect_Å": 1.6, "in_the_perfect_film": "O at 1.91, 1.93, 1.96 and 2.23 Å; nearest metal In at 3.00 Å", "moved_from_there_Å": 1.11, "in_the_perfect_film_in_r²SCAN": {"C_Q_MHz": 29.8, "η": 0.14}, "C_Q_MHz": {"r²SCAN": 30.7, "LAK": 31.4, "HSE06": 31.9}, "η": {"r²SCAN": 0.85, "LAK": 0.83, "HSE06": 0.86}}], "other_atoms_within_4_Å": {"columns": "the atom (and its neighbours), its distance from the defect in Å, C_Q in MHz in the perfect film in r²SCAN, the same here in r²SCAN, LAK and HSE06, and η here in r²SCAN", "rows": ["Zn 29 (4 O and 1 H, was 4 O) 1.73 22.8 10.8 11.3 11.0 0.81", "O 116 (InGaZn2) 2.62 2.82 -2.60 -2.54 -2.67 0.91", "O 142 (InGaZn) 2.72 4.77 4.78 4.56 4.91 0.96", "O 84 (InGaZn) 2.80 4.88 3.70 3.54 3.84 0.48", "O 88 (InGa2) 2.81 4.87 4.83 4.53 5.00 0.62", "Zn 27 (4 O) 2.87 -24.4 -34.5 -34.5 -36.4 0.49", "O 113 (In2Zn2) 2.90 -2.43 -2.98 -2.85 -3.17 0.26", "O 130 (InGaZn2, was InZn2) 2.93 4.75 2.78 2.59 2.95 0.85", "O 127 (In2Zn) 3.16 5.93 4.98 4.47 5.30 0.28", "Ga 23 (4 O) 3.19 23.9 19.5 19.5 20.4 0.81", "O 126 (InGaZn2) 3.20 -1.81 -2.16 -2.10 -2.21 0.48", "In 2 (6 O) 3.54 87 -118 -117 -125 0.43", "O 96 (InGaZn2) 3.61 -3.05 2.36 2.29 2.34 0.82", "In 9 (6 O) 3.77 -241 154 152 165 1.00", "In 4 (5 O, was 6 O) 3.77 -194 -211 -210 -225 0.49", "Ga 18 (4 O) 3.81 13.3 12.7 12.6 13.2 0.59", "Ga 17 (4 O) 3.81 -24.0 -18.8 -19.0 -19.7 0.30", "O 72 (GaZn3) 3.87 -2.50 -2.34 -2.18 -2.46 0.60", "Ga 22 (4 O) 3.88 -15.7 -14.8 -14.8 -15.5 0.46", "O 97 (In2Zn2, was In2GaZn) 3.96 2.68 3.62 3.39 3.77 0.80", "Zn 53 (4 O) 3.98 24.3 24.1 24.4 24.6 0.21", "Ga 19 (4 O) 3.99 -18.7 -17.8 -17.9 -18.6 0.87"]}, "run_times": ["r²SCAN ground state, with core levels and field gradients, in VASP, 2 runs (156 to 157 atoms): 530 to 666 s each on 16 vCPUs (AMD EPYC).", "LAK ground state, with core levels and field gradients, in VASP (157 atoms): 561 s on 16 vCPUs (Intel Xeon).", "HSE06 ground state, with core levels and field gradients, in VASP (157 atoms): 2,855 s on 16 vCPUs (Intel Xeon)."]}